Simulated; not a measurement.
{"material": "amorphous SiO₂/largely crystalline HfO₂ with an oxide layer of 75% Nd and 25% Dy", "family": "dipole layers between amorphous silica and largely crystalline hafnia", "design": {"dopant": "Dy", "codopant": "Nd", "share": 75}, "added_cations_1e14_per_cm2": {"Dy": 1.81, "Nd": 5.44}, "method": "Learned potentials made this structure. NEP89 quenched the two films, and PET-MAD relaxed them, and then, with every mass set to 25 u, melted the middle of the stack at 5000 K, held it at 3200 K for 4.5 ps, cooled it to 1400 K in 9 ps and then to 100 K, and relaxed it. r²SCAN in our DFT code at 500 eV (PAW, Γ point, dipole correction) then relaxed it for up to 12 steps, towards 0.12 eV/Å. Atoms tagged 0 stayed where the potentials put them, and those tagged 2 moved as one body. The undoped stacks' and crystalline oxides' values were calculated beforehand in our DFT code, with the same PAW files. A threshold shift is the vacuum step of a blank, which is the same stack with a layer of HfO₂, less this stack's. The learned potential is poor for open 4f shells, so it melted Y in place of Dy, and only the DFT relaxation tells the two apart. There Dy is trivalent, with its 4f electrons held in the core, so their levels are left out of the gap. The learned potential is poor for open 4f shells, so it melted La in place of Nd, and only the DFT relaxation tells the two apart. There Nd is trivalent, with its 4f electrons held in the core, so their levels are left out of the gap.", "check_against_measurements": "This method missed its check: for six elements, differences between mean shifts were 0.32 V off, where 0.25 was allowed and predicting no change gives 0.44. That supports a large change's direction, and not its size. The other quantities are unchecked. Measured with Dy alone, in other stacks: about −0.25 V from a 1 nm cap, of which an unknown share reached the interface (Van Elshocht et al., Journal of Vacuum Science and Technology B 27, 209, 2009). No measured shift was compared for Nd.", "limits": "There is no silicon channel, gate metal or fixed charge, and the layer was put at the interface by hand. The potentials have no explicit long-range electrostatics. PET-MAD's energies favour large dipoles more than r²SCAN's do, so it probably exaggerates differences between layers. The slab's free faces can set its gap. The melt's height is fixed by an assumed volume for each oxide, which the added thickness mostly repeats.", "note": "This is one small glass. Its step scatters from glass to glass by 0.6 to 1.2 V, depending on the layer, so only the mean of many is a prediction. A state's shares are as our DFT code divides it among the atoms, and another division would give other shares.", "caution": "Some of these results are doubtful; see the notes after them.", "zero_of_the_shifts": "The blank only adds HfO₂ to HfO₂, which should shift nothing, yet its vacuum step lies 0.26 ± 0.05 V from that of the stack with no layer, for an unknown cause. So the zero of these shifts is unsure by about that much, and those from the blank were mostly more negative than the measured ones.", "threshold_shift_of_all_cells_V": {"mean": -0.584, "standard_error": 0.072, "cells": 128, "mean_from_the_stack_with_no_layer": -0.319}, "r2SCAN": {"vacuum_step_hafnia_less_silica_eV": -1.195, "slab_gap_eV": 4.042, "highest_filled_state_shares": {"O": 0.95, "Si": 0.01, "Hf": 0.03, "Nd": 0.01, "Dy": 0.01}, "lowest_empty_state_shares": {"O": 0.56, "Si": 0.02, "Hf": 0.08, "Nd": 0.34, "Dy": 0.01}, "threshold_shift_V": -0.349, "largest_force_left_eV_per_angstrom": 1.115, "dopants": {"Dy": {"effective_coordination_number": 4.95, "oxygen_bond_angstrom": 2.25, "share_of_its_oxygens_on_Si": 0.75, "share_of_its_oxygens_on_Hf": 0.17}, "Nd": {"effective_coordination_number": 5.68, "oxygen_bond_angstrom": 2.395, "share_of_its_oxygens_on_Si": 0.43, "share_of_its_oxygens_on_Hf": 0.57}}, "Si_O_Si_bridges": 43, "oxygens_on_one_Si": 11, "O_O_bonds": 0}, "structure_from_the_learned_potentials": {"cell_angstrom": [10.5, 10.5, 29.0], "elements": "O Si Si Si O O O Si O O O O O O O Si O O Si Si O O Si O O Si O O Si O Si O Si O Si O O O Si O O O O O Si Si O O O Si O O O O Si O O Si O O O O O Si O Si O Si Si Si O O O O O Hf O Hf O O Hf Hf Hf Hf Hf O O O Hf O O O O Hf O Hf O O O O O O O O O O O O O Hf O Hf Hf O Hf Hf O O O O Hf Hf O O O Hf O O Hf O Hf Hf Hf O O O Hf O O O O Hf O O Nd O O Nd O Nd O Dy O O O O O O O Nd Nd Dy O Nd", "tags": "11101010011010101100010010001110100001111110111101101010100001010011101011112111111121212122222122121222122212212221111121112221112222112212212111111111111111111111", "positions_angstrom": [[2.648, 9.445, 10.981], [5.907, 9.084, 10.087], [3.122, 8.01, 10.471], [6.634, 8.382, 7.258], [2.966, 1.266, 11.702], [3.826, 2.789, 8.573], [7.006, 8.61, 11.237], [9.465, 2.589, 8.026], [0.504, 2.255, 7.562], [8.477, 6.901, 12.666], [1.841, 7.545, 9.575], [0.215, 10.23, 7.52], [5.284, 10.38, 10.886], [9.564, 5.928, 5.839], [6.744, 2.668, 14.44], [0.152, 10.073, 5.884], [2.595, 3.954, 10.724], [7.652, 3.876, 10.9], [8.408, 1.641, 5.589], [4.251, 2.934, 7.034], [5.741, 6.997, 7.26], [7.83, 10.098, 15.065], [5.97, 5.375, 7.181], [7.142, 5.053, 6.117], [10.398, 3.45, 11.503], [5.689, 0.572, 5.851], [8.088, 7.968, 6.715], [10.138, 7.206, 8.149], [1.795, 0.271, 11.199], [1.522, 5.165, 12.721], [6.649, 4.919, 10.197], [8.391, 1.663, 7.224], [4.024, 3.485, 10.061], [6.766, 9.087, 8.701], [2.854, 0.858, 5.897], [1.548, 0.157, 5.225], [4.211, 0.313, 5.181], [1.209, 0.789, 9.769], [0.286, 7.025, 9.61], [7.37, 6.355, 10.298], [4.98, 4.808, 10.52], [0.522, 0.84, 14.955], [3.509, 7.187, 11.779], [4.683, 4.481, 6.734], [8.185, 7.442, 11.162], [4.583, 1.113, 11.693], [8.142, 5.326, 14.621], [9.195, 2.268, 9.575], [3.076, 2.492, 5.972], [8.925, 2.806, 11.102], [0.454, 5.514, 10.163], [6.43, 4.784, 8.617], [9.658, 7.789, 10.558], [9.149, 4.119, 7.63], [7.274, 6.324, 13.69], [2.651, 0.53, 7.507], [4.575, 8.208, 9.714], [9.586, 7.378, 6.616], [9.504, 0.503, 5.191], [8.792, 3.213, 5.191], [6.974, 1.133, 5.001], [4.96, 2.452, 10.897], [6.045, 9.573, 6.346], [5.201, 2.206, 14.443], [5.433, 1.809, 6.888], [8.686, 4.574, 6.136], [0.763, 0.028, 12.423], [1.172, 10.181, 14.008], [1.077, 4.534, 11.32], [1.196, 0.878, 8.141], [2.774, 9.901, 14.171], [10.424, 8.464, 5.718], [8.403, 2.861, 20.236], [6.561, 7.892, 18.287], [9.966, 5.403, 18.675], [6.972, 8.877, 16.261], [10.185, 1.283, 22.184], [3.167, 3.806, 19.843], [10.348, 7.934, 18.449], [7.194, 5.287, 18.743], [4.824, 1.185, 17.955], [8.527, 6.841, 18.522], [10.146, 9.416, 19.79], [6.612, 9.337, 19.801], [6.685, 5.062, 23.573], [1.466, 5.076, 20.166], [4.936, 9.014, 23.937], [4.868, 2.593, 20.361], [4.936, 7.646, 22.467], [3.32, 2.606, 18.13], [3.181, 3.812, 21.987], [6.685, 6.53, 22.178], [10.188, 3.812, 21.99], [10.184, 5.061, 23.575], [3.183, 1.283, 22.181], [8.407, 1.403, 18.337], [4.932, 3.765, 23.937], [1.438, 9.011, 23.939], [1.381, 6.402, 16.567], [10.184, 6.531, 22.182], [6.757, 10.461, 17.838], [1.437, 3.764, 23.949], [1.434, 0.954, 23.999], [8.435, 0.957, 23.998], [3.265, 10.34, 17.744], [8.431, 6.209, 23.996], [6.692, 3.81, 21.989], [4.936, 0.955, 23.991], [4.916, 5.088, 20.06], [4.935, 2.396, 22.466], [6.692, 9.059, 21.984], [10.363, 3.787, 19.906], [1.434, 7.646, 22.464], [1.434, 6.208, 23.996], [8.436, 7.648, 22.465], [1.372, 6.518, 18.765], [4.865, 1.703, 15.966], [5.222, 5.579, 16.854], [8.502, 2.227, 16.467], [5.032, 8.952, 15.779], [10.185, 10.308, 23.57], [3.157, 9.284, 19.774], [1.529, 7.867, 20.35], [3.584, 6.633, 14.559], [3.187, 6.532, 22.182], [6.687, 10.311, 23.568], [10.187, 9.06, 21.983], [6.495, 2.564, 18.287], [6.509, 3.769, 19.926], [8.396, 7.903, 20.259], [1.434, 2.399, 22.473], [8.437, 2.4, 22.471], [3.184, 10.307, 23.568], [8.44, 3.766, 23.948], [3.222, 7.759, 18.375], [8.314, 0.001, 20.013], [3.184, 5.06, 23.573], [6.688, 1.282, 22.179], [4.225, 3.5, 14.15], [4.937, 6.208, 23.999], [8.438, 9.014, 23.94], [4.941, 6.489, 18.666], [3.184, 9.059, 21.982], [1.427, 10.355, 19.665], [10.126, 6.801, 14.997], [3.089, 5.286, 18.349], [8.586, 1.772, 12.244], [4.868, 8.482, 13.503], [4.963, 7.915, 20.322], [3.258, 4.816, 16.072], [1.498, 2.603, 20.349], [3.823, 5.254, 12.708], [4.899, 10.448, 19.727], [8.484, 7.381, 16.595], [5.071, 1.036, 13.242], [0.571, 8.737, 14.553], [5.961, 5.913, 12.883], [6.827, 7.637, 14.524], [9.818, 10.486, 17.997], [7.096, 4.044, 16.325], [2.791, 8.46, 16.086], [8.704, 1.366, 14.41], [10.182, 2.57, 18.378], [1.251, 1.151, 17.536]]}, "structure_after_r2SCAN": {"cell_angstrom": [10.5, 10.5, 29.0], "elements": "O Si Si Si O O O Si O O O O O O O Si O O Si Si O O Si O O Si O O Si O Si O Si O Si O O O Si O O O O O Si Si O O O Si O O O O Si O O Si O O O O O Si O Si O Si Si Si O O O O O Hf O Hf O O Hf Hf Hf Hf Hf O O O Hf O O O O Hf O Hf O O O O O O O O O O O O O Hf O Hf Hf O Hf Hf O O O O Hf Hf O O O Hf O O Hf O Hf Hf Hf O O O Hf O O O O Hf O O Nd O O Nd O Nd O Dy O O O O O O O Nd Nd Dy O Nd", "tags": "11101010011010101100010010001110100001111110111101101010100001010011101011112111111121212122222122121222122212212221111121112221112222112212212111111111111111111111", "positions_angstrom": [[2.755, 9.516, 11.014], [5.831, 9.147, 9.996], [3.131, 8.041, 10.526], [6.634, 8.382, 7.258], [2.852, 1.372, 11.526], [3.826, 2.789, 8.573], [6.869, 8.695, 11.23], [9.465, 2.589, 8.026], [0.504, 2.255, 7.562], [8.38, 6.809, 12.458], [1.79, 7.574, 9.727], [0.215, 10.23, 7.52], [5.231, 10.577, 10.518], [9.564, 5.928, 5.839], [6.558, 2.416, 14.168], [0.152, 10.073, 5.884], [2.432, 4.018, 10.641], [7.656, 3.926, 10.701], [8.408, 1.641, 5.589], [4.251, 2.934, 7.034], [5.741, 6.997, 7.26], [7.127, 9.691, 14.448], [5.97, 5.375, 7.181], [7.142, 5.053, 6.117], [10.278, 3.485, 11.51], [5.689, 0.572, 5.851], [8.088, 7.968, 6.715], [10.138, 7.206, 8.149], [1.747, 0.256, 11.147], [1.352, 5.226, 12.673], [6.522, 5.059, 10.283], [8.391, 1.663, 7.224], [3.904, 3.62, 9.977], [6.766, 9.087, 8.701], [2.854, 0.858, 5.897], [1.548, 0.157, 5.225], [4.211, 0.313, 5.181], [1.132, 0.712, 9.738], [0.214, 7.104, 9.634], [7.342, 6.5, 10.06], [4.732, 5.0, 10.253], [0.317, 0.379, 14.838], [3.609, 7.313, 11.873], [4.683, 4.481, 6.734], [8.089, 7.54, 11.018], [4.465, 1.198, 11.422], [8.05, 4.99, 14.145], [9.246, 2.222, 9.554], [3.076, 2.492, 5.972], [8.828, 2.838, 11.004], [0.286, 5.587, 10.178], [6.43, 4.784, 8.617], [9.585, 7.953, 10.504], [9.149, 4.119, 7.63], [7.166, 6.004, 13.244], [2.651, 0.53, 7.507], [4.522, 8.23, 9.673], [9.586, 7.378, 6.616], [9.504, 0.503, 5.191], [8.792, 3.213, 5.191], [6.974, 1.133, 5.001], [4.849, 2.678, 10.939], [6.045, 9.573, 6.346], [5.022, 1.963, 14.187], [5.433, 1.809, 6.888], [8.686, 4.574, 6.136], [0.685, -0.097, 12.304], [1.055, 9.843, 13.832], [0.942, 4.56, 11.258], [1.196, 0.878, 8.141], [2.67, 9.672, 14.02], [10.424, 8.464, 5.718], [8.22, 2.347, 19.715], [6.393, 7.37, 17.77], [9.784, 4.936, 18.148], [6.755, 8.345, 15.836], [9.993, 0.771, 21.653], [2.952, 3.353, 19.349], [10.174, 7.478, 17.928], [7.103, 4.806, 18.294], [4.609, 0.815, 17.622], [8.39, 6.402, 17.98], [9.965, 8.937, 19.301], [6.458, 8.842, 19.294], [6.493, 4.55, 23.041], [1.251, 4.599, 19.673], [4.744, 8.502, 23.406], [4.658, 2.062, 19.741], [4.744, 7.134, 21.936], [3.048, 2.212, 17.605], [2.989, 3.3, 21.456], [6.493, 6.018, 21.647], [9.996, 3.299, 21.459], [9.992, 4.548, 23.044], [2.991, 0.77, 21.65], [8.244, 0.939, 17.897], [4.74, 3.253, 23.406], [1.246, 8.499, 23.407], [1.178, 5.832, 16.092], [9.992, 6.018, 21.651], [6.642, 9.952, 17.362], [1.245, 3.252, 23.418], [1.242, 0.441, 23.468], [8.243, 0.445, 23.467], [3.102, 9.915, 17.361], [8.239, 5.697, 23.465], [6.5, 3.297, 21.458], [4.744, 0.443, 23.46], [4.752, 4.592, 19.596], [4.743, 1.884, 21.935], [6.5, 8.547, 21.452], [10.16, 3.317, 19.383], [1.242, 7.133, 21.933], [1.242, 5.695, 23.465], [8.244, 7.136, 21.933], [1.164, 6.037, 18.264], [4.615, 1.325, 15.603], [5.117, 4.843, 16.495], [8.302, 1.722, 16.027], [4.829, 8.483, 15.513], [9.993, 9.796, 23.039], [2.991, 8.805, 19.242], [1.357, 7.373, 19.827], [3.456, 6.094, 14.469], [2.995, 6.019, 21.651], [6.495, 9.799, 23.037], [9.995, 8.548, 21.452], [6.346, 2.106, 17.766], [6.336, 3.298, 19.4], [8.217, 7.419, 19.728], [1.242, 1.886, 21.942], [8.245, 1.888, 21.94], [2.992, 9.795, 23.037], [8.248, 3.253, 23.417], [3.059, 7.292, 17.837], [8.125, -0.48, 19.568], [2.992, 4.548, 23.042], [6.496, 0.77, 21.648], [4.053, 3.227, 13.802], [4.745, 5.695, 23.468], [8.246, 8.502, 23.409], [4.769, 5.978, 18.183], [2.992, 8.547, 21.45], [1.243, 9.863, 19.217], [10.138, 6.262, 14.403], [2.923, 4.874, 17.939], [8.458, 1.755, 12.091], [4.95, 8.958, 13.308], [4.783, 7.409, 19.797], [3.07, 4.208, 15.755], [1.296, 2.117, 19.814], [3.814, 5.235, 12.562], [4.765, 9.955, 19.276], [8.316, 6.924, 16.035], [4.937, 0.82, 12.944], [0.526, 8.307, 14.155], [6.143, 5.438, 12.128], [6.404, 7.125, 14.053], [9.633, 10.025, 17.558], [7.138, 3.744, 15.962], [2.625, 7.857, 15.611], [8.38, 0.879, 14.058], [10.005, 2.142, 17.838], [1.104, 0.659, 17.17]]}, "notes_on_the_results": {"known_limit": "Where our DFT code holds a lanthanide's 4f shell in the core, it uses pslibrary's PAW files with an added f projector. That projector was set by agreement with VASP, so a repeat in VASP isn't wholly independent. "}, "run_times": ["melt and quench of 2 cells with the learned potential PET-MAD, 64 runs (164 atoms): 2,217 to 6,336 s each on 4 vCPUs (AMD EPYC, Intel Xeon).", "r²SCAN relaxation in our DFT code, 128 runs (164 atoms): 153 to 1,060 s each on 16 vCPUs (AMD EPYC, Intel Xeon).", "HSE06 single point in our DFT code, 4 runs (164 atoms): 430 to 1,171 s each on 16 vCPUs (AMD EPYC, Intel Xeon)."]}